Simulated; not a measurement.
{"formula": "AgIn5S8", "space_group": "P-42m", "property": "lattice thermal conductivity", "of": {"temperature_K": 600}, "method": {"name": "the phonons' Boltzmann equation with three-phonon, four-phonon and isotope scattering, and wave-like tunnelling between branches, on forces from r²SCAN+rVV10", "program": "The DFT code, phono3py 4.13 and FourPhonon 1.3, with our own scripts for the force constants", "known_error": "In our test of r²SCAN near 300 K on 7 crystals with such strongly damped phonons, it was typically a factor of 1.4 from the measured value, and mostly too low."}, "notes": ["The crystal is taken as perfectly ordered, and any mixing of its elements on one kind of site, as in a solid solution, would usually lower the conductivity, and greatly if their masses differ widely.", "The conductivity is a mean over directions, for the perfect lattice as it is at 0 K, whether or not that survives to this temperature.", "The force constants were fitted to the forces in 100 randomly displaced supercells, with Born charges found by perturbation theory with r²SCAN.", "The strongest bonds set the cubic forces' share, which says little of a loosely held atom.", "The carriers' medians are weighted by the heat that each mode carries, and that of the free path needn't be the product of the other two. These medians follow whichever modes still carry the heat, so more scattering can raise them.", "The carriers' speed along a direction is only its part that way, and the figures that name no direction are of the mean.", "Branches are counted from the lowest at each wavevector.", "The phonons' mesh has 605 wavevectors, and a listed mode's share of the heat is that of all its equivalent wavevectors together. The modes nearest Γ also stand for the longer waves that the mesh misses, so their shares, and those of the lowest frequencies, depend on the mesh. The four-phonon rates are sampled at random, so the lifetime and share of a mode that is scattered mostly that way can be far off.", "Tunnelling between branches is in the conductivity, and is left out of the shares of the heat and of the medians.", "An element's sites are numbered in the order in which the structure lists them.", "Wavevectors q are in the reciprocal axes of the conventional cell.", "The remaining notes are on the crystal's structure and ground state.", "r²SCAN+rVV10 puts Cu's and Ag's filled d levels too high, so such a compound's gap is typically 0.6 to 1.1 eV too narrow, and can close."], "caution": "Some of these results are doubtful; see the notes after them.", "structure": {"cell": {"a": 5.57, "c": 11.335}, "sites": [["Ag", "1a", 0, 0, 0], ["In", "1b", 0.5, 0.5, 0.5], ["In", "4m", 0, 0.5, 0.2463], ["S", "4n", 0.2307, 0.2307, 0.3866], ["S", "4n", 0.271, 0.271, 0.8784]], "relaxed_in": "r²SCAN+rVV10", "starting_structure": "a calculated one from the Open Quantum Materials Database"}, "values": {"conductivity_W_per_m_K": 1.1, "conductivity_by_axis_W_per_m_K": {"a": 1.3, "b": 1.3, "c": 0.53}, "isotopically_pure_conductivity_W_per_m_K": 1.1, "conductivity_in_100_nm_grains_W_per_m_K": 0.87, "conductivity_by_axis_within_one_100_nm_grain_W_per_m_K": {"a": 1.1, "b": 1.1, "c": 0.37}, "frequency_below_which_heat_is_carried_in_100_nm_grains_cm-1": {"50%": 49, "90%": 96}, "percent_of_heat_by_the_lowest_three_branches_in_100_nm_grains": 44, "lattice_thermal_diffusivity_mm2_per_s": 0.66, "isochoric_heat_capacity_MJ_per_m3_K": 1.61, "heat_carriers": {"median_free_path_nm": 8.8, "median_speed_km_per_s": 1.6, "median_lifetime_ps": 4.9, "percent_of_heat_capacity_that_carries_half_the_heat": 1.1}, "heat_carriers_along_the_best_direction": {"median_speed_km_per_s": 1.2, "median_lifetime_ps": 3.9, "percent_of_heat_capacity_that_carries_half_the_heat": 1.2}, "heat_carriers_along_the_worst_direction": {"median_speed_km_per_s": 1.4, "median_lifetime_ps": 25, "percent_of_heat_capacity_that_carries_half_the_heat": 0.09}, "frequency_below_which_heat_is_carried_cm-1": {"50%": 31, "90%": 89}, "percent_of_heat_by_frequency_cm-1": {"0 to 20": 33, "20 to 40": 23, "40 to 60": 13, "60 to 80": 17, "80 to 100": 8, "100 to 120": 2, "over 120": 4}, "percent_of_heat_by_branch": {"1": 23, "2": 19, "3": 14, "4": 2, "5": 2, "6": 3, "7 to 42": 38}, "modes_that_carry_the_most_heat": [{"branch": 3, "at": "q = (1/11, 0, 0)", "equivalent_wavevectors": 4, "frequency_cm-1": 18, "speed_km_per_s": 3.2, "lifetime_ps": 33, "percent_of_heat": 5.4}, {"branch": 1, "at": "q = (1/11, 0, 0)", "equivalent_wavevectors": 4, "frequency_cm-1": 10, "speed_km_per_s": 2.0, "lifetime_ps": 63, "percent_of_heat": 4.1}, {"branch": 2, "at": "q = (1/11, 0, 0)", "equivalent_wavevectors": 4, "frequency_cm-1": 14, "speed_km_per_s": 2.4, "lifetime_ps": 43, "percent_of_heat": 3.9}, {"branch": 2, "at": "q = (1/11, 0, 1/5)", "equivalent_wavevectors": 8, "frequency_cm-1": 20, "speed_km_per_s": 2.4, "lifetime_ps": 20, "percent_of_heat": 3.2}, {"branch": 1, "at": "q = (1/11, 0, 1/5)", "equivalent_wavevectors": 8, "frequency_cm-1": 11, "speed_km_per_s": 1.4, "lifetime_ps": 48, "percent_of_heat": 2.8}, {"branch": 3, "at": "q = (1/11, 0, 1/5)", "equivalent_wavevectors": 8, "frequency_cm-1": 26, "speed_km_per_s": 2.9, "lifetime_ps": 12, "percent_of_heat": 2.7}, {"branch": 1, "at": "q = (0, 0, 1/5)", "equivalent_wavevectors": 2, "frequency_cm-1": 10, "speed_km_per_s": 1.6, "lifetime_ps": 89, "percent_of_heat": 2.1}, {"branch": 2, "at": "q = (0, 0, 1/5)", "equivalent_wavevectors": 2, "frequency_cm-1": 10, "speed_km_per_s": 1.6, "lifetime_ps": 89, "percent_of_heat": 2.1}], "heat_capacity_weighted_anharmonic_linewidth_percent_of_frequency": 6.2, "that_linewidth_without_four_phonon_scattering_percent": 3.9, "cubic_forces_at_classical_thermal_displacements_percent_of_harmonic": 28, "four_phonon_percent_of_heat_carrying_phonons_scattering": 33, "tunnelling_percent_of_conductivity": 18}, "ground_state": {"method": "r²SCAN+rVV10", "program": "dft", "energy_above_hull_meV_per_atom": 64, "magnetic_order": "none"}, "notes_on_the_results": {"notes": ["The conductivity would be 49% higher without four-phonon scattering, and unchanged in the relaxation-time approximation.", "Our own correction for the longest sound waves, which phono3py's mesh samples poorly, gives 11% of the conductivity.", "The grains' walls are taken to scatter every phonon. The conductivity in grains includes 0.19 W/(m K) of tunnelling, which was calculated again with the walls' scattering added to the modes' widths. The values by axis within one grain include tunnelling.", "Tunnelling isn't calculated again for the mean values without four-phonon scattering and with one isotope of each element, but is held at 0.19 W/(m K).", "By the fitted force constants, the lowest optical mode at Γ is 38 cm⁻¹, moving the atoms mostly perpendicular to c, with 66% of its kinetic energy on Ag, 18% on S (17% on S2) and 16% on In (12% on In2); and the lowest mode of the waves that double the cell, at Z, is 20 cm⁻¹, moving the atoms mostly perpendicular to c, with 68% of its kinetic energy on In (52% on In2 and 16% on In1) and 24% on S (17% on S1). Under 40 cm⁻¹ the fit can be off by tens of cm⁻¹, and can hide a weak instability. A mode can be low because its atoms are heavy, so these shares needn't show which atom is held most loosely.", "At 600 K its phonons are strongly damped. Heat then also shifts their frequencies, which is left out, and can change the value by a third or more.", "A separate calculation of its harmonic spectrum, by frozen waves, found no imaginary mode at its own wavevectors.", "The remaining notes are on the crystal's structure and ground state.", "The crystal lies 64 meV per atom above another structure of this formula, one from the Materials Project in space group F-43m."]}, "run_times": {"this_property": ["Drawing of randomly displaced supercells: 2 s on 4 vCPUs (Intel Xeon).", "r²SCAN+rVV10 single point, 104 runs: from 5 s (42 atoms, 6 k-points) to 77 s (70 atoms, 2×2×2 k-mesh) on 16 vCPUs, summing to 33 min.", "r²SCAN DFPT permittivity and Born charges with their ground state (14 atoms, 64 k-points, further k-points of its own for the field's response): 53 s on 16 vCPUs (Intel Xeon).", "phono3py and FourPhonon, phonon Boltzmann transport with three-phonon scattering and randomly sampled four-phonon processes, after a fit of force constants to given forces (14 atoms, 605 three-phonon q-points): 3.1 min on 16 vCPUs (AMD EPYC).", "Together these used 9.8 vCPU-hours."]}}